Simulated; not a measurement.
{"formula": "Cs2Ag2US4", "space_group": "C2/m", "property": "relaxed structure and formation energy", "method": {"name": "r²SCAN+rVV10", "program": "dft", "known_error": "On compounds of Pa to Cm in our tests, with or without rVV10, it missed over 50 measured formation enthalpies by 0.07 to 0.08 eV per atom and 147 volumes by 2.2% on average. Its competing phases and elements may have used any of our builds. Put on one zero, their energies agreed within 0.13 meV per atom in nine of ten, but about one magnetic run in fifty ended in another state."}, "notes": ["A learned potential took the relaxation's first steps, and DFT finished it. No distortion of lower symmetry was looked for, except any that an order of spins or orbitals brings, so the crystal may be unstable against one.", "The values with spin–orbit coupling rest on a further run, with no atom moved and the spins started along c. All the others leave it out. With Pa to Cm we haven't tested the coupling's effect on the formation energy against measurement, and it can differ much between functionals and between programs.", "The hull is built from a list of measured and predicted phases of these elements, in the same method. Most of those were relaxed by a learned potential and then loosely by DFT, which in a few left the potential's cell as it was.", "In our tests the cohesive energies of 22 transition metals missed by 0.4 eV per atom on average, and a compound carries its elements' errors in proportion.", "In our tests the cohesive energies of Th to Cm missed by up to 1 eV per atom.", "A label such as S1 counts that element's sites, in the structure's order.", "The formation energy is relative to bcc Cs, fcc Ag, α-U and orthorhombic S₈.", "Our list of phases has no other structure of this formula, so none was compared.", "A partly filled 5f shell has several states in r²SCAN, and a calculation can end in one that is up to 0.1 eV per atom above the lowest, with another gap and another ranking of the magnetic orders.", "The moments on uranium are the spins alone, without the orbital moment, which opposes the spin and is usually as large or larger. The real moments on uranium, and their order, may be quite different, or they may vanish.", "Uranium has no stable isotope, so this crystal is radioactive.", "Its two gaps alone don't show whether spin–orbit coupling has inverted the bands.", "With spin–orbit coupling a gap in r²SCAN+rVV10 is usually too narrow, unless the bands are inverted, so it needn't be nearer the real one than the gap without.", "r²SCAN+rVV10 can choose the wrong magnetic order, or give one to a crystal that really has none."], "caution": "Some of these results are doubtful; see the notes after them.", "structure": {"cell": {"a": 15.088, "b": 4.162, "c": 8.122, "beta": 108.73}, "sites": [["Cs", "4i", 0.1369, 0, 0.5658], ["Ag", "4i", 0.3199, 0, 0.0207], ["U", "2a", 0, 0, 0], ["S", "4i", 0.1869, 0, 0.1727], ["S", "4i", 0.4874, 0, 0.2191]], "relaxed_in": "r²SCAN+rVV10", "before_relaxation": {"source": "a calculated one from the Alexandria database", "space_group": "C2/m", "cell": {"a": 15.285, "b": 4.194, "c": 8.229, "beta": 108.73}, "sites": [["Cs", "4i", 0.137, 0, 0.5679], ["Ag", "4i", 0.321, 0, 0.0184], ["U", "2a", 0, 0, 0], ["S", "4i", 0.1858, 0, 0.1711], ["S", "4i", 0.488, 0, 0.2142]]}}, "values": {"formation_energy_eV_per_atom": -1.253, "energy_above_hull_meV_per_atom": 0, "cohesive_energy_eV_per_atom": 4.17, "band_gap_eV": 0.66, "gap_is_direct": false, "least_direct_gap_eV": 0.74, "density_g_per_cm3": 5.83, "volume_Å3_per_atom": 26.84, "magnetic_order": "ferromagnetic", "kind_of_order_is_decided_in_this_method": false, "net_moment_μB_per_formula_unit": 2.0, "formation_energy_with_spin_orbit_eV_per_atom": -1.249, "band_gap_with_spin_orbit_eV": 0.43, "dimensions_of_bonding": 3, "is_polar": false, "nearest_neighbours_Å": {"Ag–S": 2.52, "U–S": 2.72, "Cs–S": 3.51}, "neighbours": {"Cs": "7 S (3 at 3.51, 2 at 3.61 and 2 at 3.64 Å)", "Ag": "4 S (1 at 2.52, 2 at 2.59 and 1 at 2.67 Å), 2 Ag at 2.90 Å and 2 U at 3.47 Å [AgS₄ tetrahedron, angles 103 to 117°]", "U": "6 S (2 at 2.72 and 4 at 2.78 Å) and 4 Ag at 3.47 Å [US₆ octahedron, angles 83 to 97°]", "S1": "3 Ag (2 at 2.59 and 1 at 2.67 Å), 1 U at 2.72 Å and 3 Cs at 3.51 Å", "S2": "1 Ag at 2.52 Å, 2 U at 2.78 Å and 4 Cs (2 at 3.61 and 2 at 3.64 Å)"}, "shortest_distances_of_other_pairs_Å": {"Cs–Ag": 3.82, "Cs–Cs": 3.92}, "lowest_mixture_of_other_formulas": [{"formula": "CsAgUS3", "space_group": "Cmcm", "share_of_atoms": 0.5, "formation_energy_eV_per_atom": -1.427, "structure_is_from": "the Materials Project"}, {"formula": "Cs2Ag4S3", "space_group": "C2/m", "share_of_atoms": 0.25, "formation_energy_eV_per_atom": -0.616, "structure_is_by_analogy": true}, {"formula": "Cs3US4", "space_group": "P2/c", "share_of_atoms": 0.222, "formation_energy_eV_per_atom": -1.606, "structure_is_by_analogy": true}, {"formula": "Ag", "share_of_atoms": 0.028}], "energy_above_that_mixture_meV_per_atom": -29}, "notes_on_the_results": {"notes": ["Through its 4 S, Ag shares edges with 2 Ag and 2 U, and corners with 2 Ag (Ag–S–Ag 107°) and 1 U. Through its 6 S, U shares edges with 4 Ag and 2 U, and corners with 2 Ag. That count leaves out Cs.", "The magnetic order is undecided, since the lowest states are too close to rank with confidence.", "The magnetic order is in doubt, since the runs that ranked the orders may have filled the orbitals differently.", "The band gap is indirect, from Γ to the zone-boundary point k = (1, 0, 0). Both edges of the gap belong to the majority spin. The least direct gap within one spin lies at the zone-boundary point k = (1, 0, 0). r²SCAN puts the filled 5f levels of uranium too high and the empty ones too low, so the real gap may be much wider than r²SCAN's. Here k is in the reciprocal axes of the conventional cell."]}, "run_times": {"relaxation_and_ground_state": ["The learned potential PET-OMat, first guess at the structure, which DFT may not use (9 atoms): 11 s on 4 vCPUs (AMD EPYC).", "r²SCAN+rVV10 single point, 4 runs (9 atoms): from 11 s (60 k-points, light settings) to 23 s (72 k-points, spin-polarised, light settings) on 4 vCPUs (Intel Xeon), summing to 74 s.", "r²SCAN+rVV10 single point, 3 runs (18 atoms, spin-polarised, light settings): from 20 s (36 k-points) to 52 s (30 k-points) on 16 vCPUs (Intel Xeon), summing to 1.7 min.", "r²SCAN+rVV10 relaxation, 3 runs (spin-polarised): from 92 s to 15 min (both of those: 18 atoms, 48 k-points, 2 steps) on 16 vCPUs (Intel Xeon), summing to 20 min.", "r²SCAN+rVV10 single point, 7 runs (spin-polarised): from 33 s (18 atoms, 36 k-points, light settings) to 12 min (18 atoms, 80 k-points) on 16 vCPUs, summing to 21 min.", "r²SCAN+rVV10 single point, 2 runs (9 atoms, 60 k-points, spin-polarised, light settings): 85 s to 1.8 min each on 4 vCPUs (Intel Xeon).", "r²SCAN+rVV10 single point with band energies, 4 runs (9 atoms, spin-polarised): from 25 s (160 k-points, bands at 51 k-points) to 76 s (160 k-points, bands at 179 k-points) on 16 vCPUs, summing to 3.4 min.", "r²SCAN+rVV10+SOC single point with band energies, 2 runs (9 atoms, 60 k-points): 22 s (with a search for the band edges over many further k-points) and 40 s (bands at 13 k-points) on 16 vCPUs (Intel Xeon).", "Together these used 13 vCPU-hours."]}}